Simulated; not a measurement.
{"formula": "V5Cr4Ga", "space_group": "P4/mmm", "property": "orbital make-up of the electronic states", "method": {"name": "r²SCAN, with Löwdin's projections of the states", "program": "our DFT code", "known_error": "In our tests on 61 crystals, our DFT code and VASP agreed within 0.05 eV on a centre and 1 point on a share nine times in ten, but another choice of orbitals often changes a share by 10 to 60% of itself, and typically moves a centre by 0.1 eV, or by 0.3 for an early metal's d and 0.7 for a metal's p."}, "notes": ["Our DFT code projects the states on free atoms' orbitals, made orthogonal by Löwdin's method, and our own script averages over energy, so counts and shares are approximate.", "A shell's centre is the mean energy of the middle 80% of its filled states, over all its element's atoms, and its marks are the means around their 10% and 90% points. Its count includes its share of the bonds, so a formally empty shell has one too.", "Energies are from the Fermi level, and states are counted down to −17 eV. A shell may have gaps between its marks, so its centre is a mean and needn't be a level. Weight in a distant band can pull a mark far out, and the centre too.", "Densities of states are of both spins, and are converged to about 5%, except beside narrow peaks and in dips. Those at the Fermi level are averaged over about 0.1 eV, so beside a steep edge they take in its tail.", "The rest of the states lies in shells that aren't named, such as most elements' outer s, or in no orbital, as between the atoms. Most metals' empty p shells aren't projected on, so their neighbours' counts and shares take in part of that weight.", "The remaining notes are on the crystal's structure and ground state.", "r²SCAN puts the magnetic metals Cr, Fe and Co too low in energy beside many of their compounds, so one that has been made can seem unstable, most of all where that element is among its competing phases.", "r²SCAN can give a metal moments that are too large, or that the real one lacks, and can choose the wrong order."], "values": {"filled_shells": {"V 3d": {"electrons_per_atom": 3.9, "centre_eV": -1.66, "lower_mark_eV": -3.3, "upper_mark_eV": -0.4}, "Cr 3d": {"electrons_per_atom": 5.2, "centre_eV": -1.66, "lower_mark_eV": -3.1, "upper_mark_eV": -0.5}, "Ga 4s": {"electrons_per_atom": 1.1, "centre_eV": -7.23, "lower_mark_eV": -9.6, "upper_mark_eV": -3.4}, "Ga 4p": {"electrons_per_atom": 2.6, "centre_eV": -3.31, "lower_mark_eV": -7.1, "upper_mark_eV": -0.9}}, "states_at_the_fermi_level_per_eV_per_atom": 0.72, "mean_states_per_eV_per_atom_in_ranges_from_the_fermi_level": {"−1.5 to 0 eV": 1.43, "−0.3 to 0 eV": 0.9, "0 to 0.3 eV": 0.64, "0 to 1.5 eV": 0.55}, "shares_at_the_fermi_level_percent": {"V 3d": 58, "Cr 3d": 27, "Ga 4p": 2, "the rest": 13}, "states_at_the_fermi_level_per_eV_per_atom_of_its_element": {"V 3d": 0.83, "Cr 3d": 0.48, "Ga 4s": 0.019, "Ga 4p": 0.12}}, "structure": {"cell": {"a": 2.996, "c": 14.536}, "sites": [["V", "1a", 0, 0, 0], ["V", "2g", 0, 0, 0.1986], ["V", "2g", 0, 0, 0.3919], ["Cr", "2h", 0.5, 0.5, 0.1003], ["Cr", "2h", 0.5, 0.5, 0.3015], ["Ga", "1d", 0.5, 0.5, 0.5]], "relaxed_in": "r²SCAN", "starting_structure": "a calculated one from the Alexandria database"}, "ground_state": {"method": "r²SCAN", "program": "our DFT code", "energy_above_hull_meV_per_atom": 70, "magnetic_order": "antiferromagnetic"}, "notes_on_the_results": {"notes": ["Within 1.5 eV of the Fermi level the density of states, per eV and atom and averaged over about 0.1 eV, is highest (1.88) at −1.05 eV. Within 1.5 eV of the Fermi level it is lowest (0.33) at +0.95 eV."]}, "run_times": {"this_property": ["Our DFT code, r²SCAN single point with density of states (20 atoms, 432 k-points, 1,452-point k-mesh for the density of states, spin-polarised): 1.9 min on 16 vCPUs (AMD EPYC)."]}}